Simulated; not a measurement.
{"film": "amorphous Ga–Zn oxide (Ga:Zn = 1:2)", "defect": "one added H", "method": "Plane-wave PAW DFT in VASP 6.6.1, with the potentials In_d, Ga_d_GW, Zn, O and H, at 450 eV, in a periodic amorphous cell of about 72 metal atoms, made self-consistent at the one k-point (¼, ¼, ¼). Each run begins with a rough one in PBEsol, which in a charged cell gives a BRMIX warning, as it starts from neutral atoms. Every run is a single point at a structure that r²SCAN relaxed in our DFT code, in a cell that a learned potential had quenched. A defect's structure is a minimum from a search about one site. It needn't be the lowest there, nor its charge the stable one. The cell has one defect for about 100 O, and a uniform background cancels any charge. Its O are matched to the perfect film's by the least movement, which also names any vacant site, and a distance from the defect is from the nearest of that site and its H. r²SCAN and LAK are meta-GGAs, and HSE06 is a screened hybrid. A shift is a core electron's binding energy, as XPS sees it, less its element's mean in the perfect cell. An initial-state shift has no hole, and is that of the depth of r²SCAN's 1s level, for the metals too. A shift with the hole comes from the cost in total energy of taking an electron from one atom's O 1s, In 3d, Ga 2p or Zn 2p shell and out of the cell, while the valence electrons relax, without spin, and the atoms and the other core electrons are held. That cost less the 1s level's depth is set against its mean over eight O, or two atoms of that metal, drawn at random from the perfect cell, and the difference is added to the initial-state shift. A defect's cell is aligned with the perfect one on the levels of the half of the atoms that lie furthest from the defect. The atoms described are any hydroxyl's O, the nearest metal to any H on metal and, where electrons are trapped, the nearby metal or pair of metals whose spheres gain most s electrons in r²SCAN. Beside an H, those must also match the metals that hold the electrons in our DFT code. If that leaves no O or no metal, the most changed one is added, which is that within 4 Å whose 1s level the defect moves most, up or down. In, Ga and Zn count as bonded to O within 2.65, 2.35 and 2.5 Å, and to H within 2.45, 2.2 and 2.25, and H to O within 1.3.", "film's_making": "The film is modelled by 7 cubic, periodic and stoichiometric cells of 156 atoms, with no surface and no hydrogen of their own. A learned potential cooled each from a melt, at 30 K/ps from 1,900 to 700 K, at no pressure. Most compositions were cooled more slowly, but those like this one then tend to crystallise. 1 more of this film's cells was dropped for beginning to crystallise. r²SCAN relaxed the cells to zero pressure, though a cube keeps a shear stress of about 1 GPa, and aged them: it put a vacancy (neutral, and +2) or a proton at each O, or a hydride beside each metal atom, relaxed, undid that and relaxed again, and kept any form that was over 0.04 eV lower with no O–O or metal–metal bond. A wider search can still find lower ones. A sputtered or ALD film isn't made so, and its structure may differ.", "known_errors": "An initial-state shift can have the wrong sign beside a defect: in our first 450 or so defects, r²SCAN's hole added 0.4 to 1.0 eV at a hydroxyl, and took 0.3 to 1.0 eV from a metal with trapped electrons, 0.2 ± 0.1 from a hydride's metal and 0.1 ± 0.2 from an O beside a vacancy. Beside a charged defect that was alone, with no free carriers, the shifts would be roughly 0.2 eV higher for each positive charge and lower for each negative one, which can be 100% of them, and that isn't added. The few drawn atoms leave the zero of the shifts with a hole unsure by about 0.04 eV, or 8% of a shift of 0.5 eV. In five defects' cells, a cutoff of 600 eV or four k-points moved r²SCAN's shifts by at most 0.01 eV, or 2% of their mean size. Between gases, such shifts were within about 5% of those of PySCF with all electrons, though each metal had only two or three gases. No larger cell was tried, and no second code has repeated a film.", "lab_check": "Against hydroxyls' measured O 1s shifts in eight crystalline hydroxides and oxyhydroxides, r²SCAN's were 14% (0.16 eV) off on average, mostly too small, which passes our bar of 25%. LAK's and HSE06's were 12% off. In amorphous InGaZnO₄, ZnGa₂O₄ and ZnAl₂O₄, seven separations of O 1s from a metal's line, less the same in that metal's own oxide, were 92% (0.23 eV) off in r²SCAN, which misses that bar, though the sources themselves scatter by 0.1 to 0.3 eV. The shifts of metal–metal bonds in GaSe and InSe had the right sign and were 33% too small, but are too few for a test. No shift at a vacancy or a hydride was checked.", "series": "XPS shifts: added H atoms in amorphous Ga–Zn oxide (Ga:Zn = 1:2)", "cell": {"name": "cell 1, site 123", "atoms_with_no_defect": "Ga24 Zn48 O84", "side_Å": 12.56, "film's_density_g/cm³": 5.14}, "charge": "−1", "hydrogen_is": "a hydroxyl", "atoms_within_4_Å_of_the_defect_or_described_below,_by_their_numbers_in_this_cell,_xyz_in_Å": "H 156: 0.00 0.00 0.00; O 93: -0.83 -0.31 -0.40; Ga 3: -1.87 -0.60 1.18; O 147: -0.46 -0.07 2.26; Zn 59: -1.09 1.09 -1.78; O 86: 0.55 2.11 -1.42; Ga 13: 1.23 -1.08 2.12; Ga 15: 0.22 -1.61 -2.22; O 116: 1.86 -0.72 -1.90; Zn 69: 2.93 0.03 -0.34; O 126: 2.56 0.14 1.52; O 132: -0.03 -2.91 -0.92; O 123: -0.52 -0.19 -3.13; O 102: -1.42 2.63 1.16; Zn 41: 1.44 -2.84 0.53; Zn 66: 1.41 0.86 -2.90; Ga 17: -0.90 1.82 2.80; Zn 37: 0.06 3.46 0.09; O 114: -2.40 -2.37 1.08; O 96: -3.46 0.25 0.86; Zn 32: -3.12 1.99 0.22; Ga 12: -1.76 -3.28 -0.38; O 129: -2.78 1.95 -1.73; O 81: 0.92 2.38 2.85; Zn 61: 2.41 2.92 -1.22", "about_this_form": ["Its H is bonded as at charge +1, and metals nearby trap the two further electrons. Except in Ga-rich films with no In, such forms nearly always lie over their site's form at +1 in HSE06, even with the Fermi level at the conduction edge."], "atoms": [{"line": "O 1s of atom 93", "is": "a hydroxyl's O", "neighbours_(and_how_many_O_each_metal_has)": "Ga at 1.92 Å (4 O), Zn at 1.98 Å (4 O); H at 0.969 Å", "from_the_defect_Å": 0.97, "in_the_perfect_film": "Ga at 1.86 Å (4 O), Zn at 1.95 Å (4 O), Ga at 2.12 Å (5 O), Zn at 2.15 Å (4 O)", "moved_from_there_Å": 1.06, "initial-state_shift_in_r²SCAN_eV": 0.87, "of_which_the_change_from_the_perfect_film_eV": 1.02, "shift_with_the_hole_eV": {"r²SCAN": 1.58, "LAK": 1.72, "HSE06": 1.59}}, {"line": "Zn 2p of atom 41", "is": "a metal with a share of the trapped electrons", "neighbours": "O at 2.00, 2.02 and 2.07 Å; nearest metal Ga at 2.38 Å", "from_the_defect_Å": 3.23, "in_the_perfect_film": "O at 1.96, 1.98, 2.01 and 2.12 Å; nearest metal Zn at 3.06 Å", "moved_from_there_Å": 0.37, "s_electrons_gained_in_r²SCAN": 0.14, "initial-state_shift_in_r²SCAN_eV": 0.3, "of_which_the_change_from_the_perfect_film_eV": -0.09, "shift_with_the_hole_eV": {"r²SCAN": -0.3, "LAK": -0.34, "HSE06": -0.42}}, {"line": "Ga 2p of atom 13", "is": "a metal with a share of the trapped electrons", "neighbours": "O at 1.89, 1.89 and 1.98 Å; nearest metal Zn at 2.38 Å", "from_the_defect_Å": 2.68, "in_the_perfect_film": "O at 1.83, 1.83, 1.87 and 1.89 Å; nearest metal Ga at 2.94 Å", "moved_from_there_Å": 0.89, "s_electrons_gained_in_r²SCAN": 0.11, "initial-state_shift_in_r²SCAN_eV": -0.52, "of_which_the_change_from_the_perfect_film_eV": -0.78, "shift_with_the_hole_eV": {"r²SCAN": -0.89, "LAK": -0.96, "HSE06": -0.97}}], "other_atoms_within_4_Å": {"columns": "the atom (and its neighbours), its distance from the defect in Å, its initial-state shift in r²SCAN, and the change in that from the perfect film, in eV", "rows": ["Ga 3 (4 O) 2.29 0.18 0.43", "O 147 (Ga3) 2.31 -0.13 -0.22", "Zn 59 (4 O) 2.35 0.15 0.20", "O 86 (Zn4) 2.60 -0.38 -0.03", "Ga 15 (4 O, was 5 O) 2.75 0.25 0.10", "O 116 (GaZn3) 2.76 0.30 0.13", "Zn 69 (4 O) 2.95 -0.25 -0.40", "O 126 (GaZn2, was GaZn3) 2.98 -0.62 -1.66", "O 132 (Ga2Zn2) 3.05 0.12 0.10", "O 123 (GaZn3) 3.18 0.12 0.41", "O 102 (GaZn3) 3.21 -0.19 -0.12", "Zn 66 (4 O) 3.34 0.41 0.14", "Ga 17 (5 O) 3.46 -0.15 -0.26", "Zn 37 (5 O, was 4 O) 3.47 0.24 -0.05", "O 114 (Ga2Zn) 3.54 0.22 0.23", "O 96 (GaZn2) 3.57 -0.22 0.07", "Zn 32 (4 O) 3.71 -0.09 0.01", "Ga 12 (4 O) 3.74 0.13 0.23", "O 129 (Zn4) 3.81 0.41 0.28", "O 81 (Ga2Zn, was Ga3) 3.82 -0.58 -1.01", "Zn 61 (4 O) 3.98 -0.43 -0.03"]}, "initial-state_shifts_in_r²SCAN_of_the_cell's_83_O_other_than_a_hydroxyl's": {"mean_change_from_the_perfect_film_of_the_11_within_4_Å_eV": -0.17, "greatest_eV": {"here": 1.02, "at_the_same_sites_in_the_perfect_film": 1.04}, "number_over_+0.8_eV": {"here": 2, "at_the_same_sites_in_the_perfect_film": 3}}, "rough_addition_to_the_shifts_beside_the_defect_if_it_were_alone,_with_no_background_or_free_carriers,_as_a_point_charge_in_the_film's_calculated_static_permittivity_eV": -0.26, "mean_seconds_for_one_hole_on_16_vCPUs,_with_the_last_two_starting_from_r²SCAN's_orbitals": {"the start in PBEsol": 196, "r²SCAN": 238, "LAK": 254, "HSE06": 2225}, "run_times": ["r²SCAN ground state, with core levels and field gradients, in VASP, 2 runs (156 to 157 atoms): 458 to 617 s each on 16 vCPUs (AMD EPYC).", "single points with a core hole in r²SCAN, then LAK, then HSE06, in VASP, 3 runs (157 atoms): 2,344 to 3,539 s each on 16 vCPUs (AMD EPYC, Intel Xeon).", "LAK ground state, with core levels and field gradients, in VASP (157 atoms): 643 s on 16 vCPUs (Intel Xeon).", "HSE06 ground state, with core levels and field gradients, in VASP (157 atoms): 2,928 s on 16 vCPUs (AMD EPYC)."]}